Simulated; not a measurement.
{"formula": "Cu7Ag", "space_group": "Cmmm", "property": "optical response and colour of a metal", "method": {"name": "r²SCAN", "program": "dft", "known_error": "In our tests on 21 metals, its reflectance near 633 nm missed the measured one by 4 percentage points in the median, but by 19 to 28 in copper, TiN and AuAl₂, and in an earlier test by 38 in VN."}, "notes": ["The spectrum is that of independent particles, without local fields or spin–orbit coupling. The free electrons' damping isn't calculated, but taken as 0.1 eV. The transitions between bands are smeared by 0.1 eV, and their lifetimes, which would smooth peaks and dips, are left out.", "A reflectance is a flat surface's at normal incidence, and the colour is that of its mirror reflection in daylight. They and ε are means over polarisations. The film is free-standing and has that mean ε, and the sunlight is AM1.5G. The sphere is far smaller than the wavelength, and a value for a range is a mean over photon energy.", "r²SCAN puts the filled d bands of Cu too high, so any transitions from them begin too low, in a true metal by some tenths of an eV.", "The lowest plasmon is taken as the first energy at which ε₁ rises through zero with an ε₂ under 2, or under 5 if that zero is sharp. The strongest peak of energy loss can lie far higher. Over 8 eV ε₁ often grazes zero, so the plasmon can be many eV wide, and another zero could have counted. Its energy hasn't been tested against measurement."], "values": {"unscreened_plasma_energy_of_free_electrons_eV": 8.91, "least_unscreened_plasma_energy_over_polarisations_eV": 8.82, "polarisation_of_plasmon_and_onset": "none, as they are those of the mean ε", "lowest_plasmon_eV": 9.47, "interband_onset_eV": null, "reflectance_percent": {"450 nm": 57, "550 nm": 66, "633 nm": 72, "650 nm": 74}, "permittivity_at_633_nm": {"ε1": -10, "ε2": 7.6}, "interband_ε2": {"0.5 eV": 6.4, "0.75 eV": 1.9, "1 eV": 0.84, "1.25 eV": 0.43, "1.5 eV": 0.29, "2 eV": 6.9, "3 eV": 6.5, "5 eV": 6.4}, "plasmonic_quality_−ε1/ε2_at_633_nm": 1.3, "colour_CIELAB": {"L*": 85, "a*": 1, "b*": 9, "C*": 9}, "sunlight_absorbed_by_an_opaque_piece_percent": 19, "daylight_through_a_10_nm_film_percent": 41, "width_of_hyperbolic_range_eV": 0.0, "absorption_of_a_small_sphere_in_water_um2_per_um3": {"400 to 700 nm": 29, "700 to 1350 nm": 1.0}, "mean_interband_ε2_from_800_to_2500_nm": 1.4}, "structure": {"cell": {"a": 5.184, "b": 7.229, "c": 5.215}, "sites": [["Cu", "2a", 0, 0, 0], ["Cu", "2b", 0.5, 0, 0], ["Cu", "2c", 0.5, 0, 0.5], ["Cu", "8m", 0.25, 0.25, 0.239], ["Ag", "2d", 0, 0, 0.5]], "relaxed_in": "r²SCAN", "starting_structure": "a calculated one from the Open Quantum Materials Database"}, "ground_state": {"method": "r²SCAN", "program": "dft", "energy_above_hull_meV_per_atom": 64, "magnetic_order": "none"}, "notes_on_the_results": {"notes": ["The free electrons' plasma energy is 8.91 eV (8.9 along a, 9.0 along b and 8.8 along c). With the transitions between bands, the lowest plasmon lies at 9.47 eV, where the mean ε₁ rises through zero and ε₂, with the free electrons' part, is 1.9.", "Up to 8 eV, the mean ε₂ of the transitions between bands has local peaks of 7.4 at 2.2 eV and 7.3 at 4.7 eV. It is already over 1 at 0.3 eV, the lowest energy that is looked at, so no onset is given. But it falls under 1 higher up. Counting only energies below 5 eV, it stays there longest from 0.95 eV, and that stretch ends at 1.65 eV. A clear window, in which it stays under 1 just above the plasmon, is looked for only where the plasmon lies under 5 eV.", "Between 0.5 and 5 eV, a small sphere of it in water absorbs with its most prominent peak at 3.88 eV, where its cross-section for each volume is 68 μm² per μm³ and ε is −1.6 + 5.2i. The sphere's plasmon needs ε₁ near −3.5 and a small ε₂.", "From 4.31 eV to 4.43 eV, ε₁ is negative for one polarisation and positive for another. But to count as hyperbolic it has to be larger in size than ε₂ in both, and no such range is 0.05 eV wide. Within that stretch it comes nearest at 4.36 eV, where ε is −0.27 + 6.2i along a, 0.06 + 6.5i along b and −0.28 + 6.2i along c.", "The remaining notes are on the crystal's structure and ground state.", "Another structure of this formula, one from OQMD in space group Pmmm, lies 13 meV per atom below the crystal."]}, "run_times": {"this_property": ["r²SCAN single point with independent-particle optics (8 atoms, 576 k-points, 288-point k-mesh for the optics, 110 bands, k·p interpolation between the k-points): 2.2 min on 4 vCPUs (AMD EPYC)."]}}